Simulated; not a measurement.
{"formula": "Cd2CP2O6Cl2·5H2O", "space_group": "P-1", "property": "effective masses", "method": {"name": "r²SCAN+rVV10 without spin–orbit coupling or phonons, as the bare bands' conductivity masses, averaged over each edge's carriers at 300 K", "program": "The DFT code and BoltzTraP2 26.3.1", "known_error": "We have no test on bands as narrow as its holes', whose masses depend strongly on the functional, and whose real carriers often hop as small polarons, while in our tests the electrons' masses of 12 semiconductors were 8% off HSE06's."}, "notes": ["A carrier's mass is the harmonic mean over directions.", "The distance to the next band is the least at one k-point, among the states within 0.1 eV of the edge.", "A density-of-states mass gives the effective density of states at 300 K, and can lie under the conductivity mass where a band isn't parabolic.", "Values are capped at 50 mₑ. A heavier mass is only rough, and the interpolation's noise can make it far too light.", "Coordinates of k are in the reciprocal axes of the conventional cell.", "The remaining notes are on the crystal's structure and ground state.", "The gap in r²SCAN+rVV10 is typically 20 to 30% too narrow, by our tests."], "values": {"electron_mass_mₑ": 0.97, "electron_masses_by_direction_mₑ": {"at 5° from c": 0.82, "at 2° from the normal to the ac plane": 0.89, "at 4° from a": 1.3}, "electron_mass_within_layers_mₑ": 1.1, "electron_density_of_states_mass_mₑ": 0.89, "effective_density_of_conduction_states_at_300_K_per_cm3": 2.1e+19, "conduction_bottom_at": "Γ", "distance_to_the_next_conduction_band_eV": 0.3, "hole_mass_mₑ": 19, "hole_masses_by_direction_mₑ": {"at 13° from b": 11, "at 14° from the normal to the bc plane": 20, "at 10° from the normal to the ab plane": "over 50"}, "hole_mass_within_layers_mₑ": 14, "hole_density_of_states_mass_mₑ": 10, "effective_density_of_valence_states_at_300_K_per_cm3": 8.1e+20, "valence_top_at": "zone-boundary point k = (0.5, 0.5, 0.5)", "distance_to_the_next_valence_band_eV": 0.0}, "structure": {"cell": {"a": 5.639, "b": 9.442, "c": 12.225, "alpha": 77.09, "beta": 82.26, "gamma": 74.2}, "sites": [["Cd", "2i", 0.1321, 0.079, 0.2514], ["Cd", "2i", 0.2594, 0.3931, 0.9234], ["H", "2i", 0.0642, 0.8267, 0.963], ["H", "2i", 0.1267, 0.175, 0.6141], ["H", "2i", 0.2469, 0.7428, 0.8771], ["H", "2i", 0.2065, 0.279, 0.5023], ["H", "2i", 0.2229, 0.8541, 0.5644], ["H", "2i", 0.2656, 0.0493, 0.4639], ["H", "2i", 0.3798, 0.7954, 0.6703], ["H", "2i", 0.3912, 0.9376, 0.8793], ["H", "2i", 0.4565, 0.91, 0.4242], ["H", "2i", 0.5179, 0.0621, 0.8942], ["C", "2i", 0.159, 0.5574, 0.265], ["P", "2i", 0.1351, 0.7515, 0.1807], ["P", "2i", 0.3021, 0.401, 0.1889], ["O", "2i", 0.0463, 0.232, 0.9063], ["O", "2i", 0.0395, 0.8547, 0.2644], ["O", "2i", 0.1432, 0.8434, 0.8852], ["O", "2i", 0.1216, 0.421, 0.0998], ["O", "2i", 0.2133, 0.8154, 0.6454], ["O", "2i", 0.2402, 0.1771, 0.5443], ["O", "2i", 0.2802, 0.9641, 0.4265], ["O", "2i", 0.3218, 0.2561, 0.2751], ["O", "2i", 0.3917, 0.759, 0.1272], ["O", "2i", 0.4463, 0.5789, 0.8639], ["O", "2i", 0.4498, 0.0411, 0.1166], ["Cl", "2i", 0.1509, 0.4579, 0.6873], ["Cl", "2i", 0.3171, 0.5311, 0.3886]], "relaxed_in": "r²SCAN+rVV10", "starting_structure": "a measured one from the Crystallography Open Database"}, "ground_state": {"method": "r²SCAN+rVV10", "program": "dft", "energy_above_hull_meV_per_atom": 144, "magnetic_order": "none"}, "notes_on_the_results": {"notes": ["Holes, whose edge lies at the zone-boundary point k = (0.5, 0.5, 0.5): 11.3 mₑ at 13° from b, 19.5 at 14° from the normal to the bc plane and 70 at 10° from the normal to the ab plane, with a harmonic mean of 19.5. Within the layers the mass runs from 11.4 mₑ at 12° from b to 19.8 at 13° from the normal to the bc plane, with a harmonic mean of 14.4. Their density-of-states mass, with all bands and valleys, is 10.2 mₑ. At the edge's own wavevector, the next band lies 0.06 eV lower. Among the states within 0.1 eV of the edge, that vertical distance falls to zero."]}, "run_times": {"this_property": ["r²SCAN+rVV10 single point with band energies, 5 runs (56 atoms, 20 k-points): from 30 s (bands at 55 k-points) to 2.1 min (bands at 320 k-points) on 16 vCPUs (AMD EPYC), summing to 5.6 min.", "BoltzTraP2, band interpolation and Boltzmann transport (56 atoms, 8 bands, 451 irreducible k-points): 5 s on 4 vCPUs (AMD EPYC).", "Together these used 90 vCPU-minutes."]}}